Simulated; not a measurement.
{"formula": "SrCuInP2", "space_group": "C2/m", "property": "orbital make-up of the electronic states", "method": {"name": "r²SCAN, with Löwdin's projections of the states", "program": "our DFT code", "known_error": "In our tests on 61 crystals, our DFT code and VASP agreed within 0.05 eV on a centre and 1 point on a share nine times in ten, but another choice of orbitals often changes a share by 10 to 60% of itself, and typically moves a centre by 0.1 eV, or by 0.3 for an early metal's d and 0.7 for a metal's p."}, "notes": ["Our DFT code projects the states on free atoms' orbitals, made orthogonal by Löwdin's method, and our own script averages over energy, so counts and shares are approximate.", "A shell's centre is the mean energy of the middle 80% of its filled states, over all its element's atoms, and its marks are the means around their 10% and 90% points. Its count includes its share of the bonds, so a formally empty shell has one too.", "Energies are from the valence-band top, and states are counted down to −12 eV, or −17 for In 5s, In 5p and P 3p. A shell may have gaps between its marks, so its centre is a mean and needn't be a level. Weight in a distant band can pull a mark far out, and the centre too.", "The shares of the highest filled and the lowest empty state are means over any states that are degenerate with them. Those within 0.3 eV can differ, since a flatter band nearby can outweigh that state.", "The rest of the states lies in shells that aren't named, such as most elements' outer s, or in no orbital, as between the atoms. Most metals' empty p shells aren't projected on, so their neighbours' counts and shares take in part of that weight.", "The empty d shell of Sr is projected on for the shares, and not for the counts.", "The d shell of Sr is wide enough to take in part of the neighbours' states, so its weight in the filled states can be too high.", "These states are calculated without spin–orbit coupling, which would split In 5p."], "values": {"filled_shells": {"Cu 3d": {"electrons_per_atom": 9.8, "centre_eV": -3.04, "lower_mark_eV": -4.1, "upper_mark_eV": -1.7}, "In 5s": {"electrons_per_atom": 1.1, "centre_eV": -6.84, "lower_mark_eV": -11.5, "upper_mark_eV": -3.6}, "In 5p": {"electrons_per_atom": 1.7, "centre_eV": null, "lower_mark_eV": null, "upper_mark_eV": -1.9}, "P 3p": {"electrons_per_atom": 4.3, "centre_eV": -3.04, "lower_mark_eV": -5.5, "upper_mark_eV": -1.1}}, "shares_within_0.3_eV_of_the_valence_band_top_percent": {"P 3p": 68, "Cu 3d": 22, "Sr 4d": 4, "In 5p": 1, "the rest": 5}, "shares_within_0.3_eV_of_the_conduction_band_bottom_percent": {"Sr 4d": 40, "In 5p": 20, "P 3p": 11, "In 5s": 10, "Cu 3d": 2, "the rest": 18}, "shares_of_the_highest_filled_state_percent": {"P 3p": 73, "Cu 3d": 21, "Sr 4d": 2, "the rest": 3}, "shares_of_the_lowest_empty_state_percent": {"Sr 4d": 42, "In 5p": 38, "P 3p": 2, "Cu 3d": 1, "the rest": 16}}, "structure": {"cell": {"a": 15.069, "b": 4.085, "c": 8.102, "beta": 103.67}, "sites": [["Sr", "4i", 0.2164, 0, 0.2324], ["Cu", "4i", 0.1216, 0, 0.5548], ["In", "4i", 0.4607, 0, 0.2651], ["P", "4i", 0.1346, 0, 0.8498], ["P", "4i", 0.3748, 0, 0.5817]], "relaxed_in": "r²SCAN", "starting_structure": "a calculated one from the Alexandria database"}, "ground_state": {"method": "r²SCAN", "program": "our DFT code", "energy_above_hull_meV_per_atom": 92, "magnetic_order": "none"}, "notes_on_the_results": {"notes": ["Part of In 5p lies far down, among the s bands, which pull its lower mark down to −10.9 eV, and can pull its centre too, which comes out at −5.27 eV, so neither is given as a value.", "The remaining notes are on the crystal's structure and ground state.", "At its size, the gap in r²SCAN is typically 20 to 40% too narrow, by our tests, and can be under half the real one."]}, "run_times": {"this_property": ["Our DFT code, r²SCAN single point with density of states, 2 runs (10 atoms, 256 k-points, 1,372-point k-mesh for the density of states): 23 to 50 s each on 16 vCPUs (AMD EPYC).", "Of these, the runs added for the analysis of the shells (methods run: r²SCAN) used 13 vCPU-minutes.", "Of these, the runs added for the analysis of the band edges (methods run: r²SCAN) used 6.1 vCPU-minutes.", "A calculation may also rest on runs that weren't added for it."]}}